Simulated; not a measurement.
{"formula": "CaMoO4", "space_group": "I4_1/a", "property": "an insulator's gap by self-consistent GW, the same whatever the starting functional", "method": {"name": "QSGW, starting from the crystal as relaxed in r²SCAN", "program": "VASP 6.6.1; our DFT code", "as_run": ["QSGW, by VASP on top of our DFT code's G₀W₀, on the structure that r²SCAN relaxed in our DFT code, without spin–orbit coupling or phonons. Starting from HSE06, the levels and orbitals are iterated in both G and the screening."], "by_quantity": ["band gap, least direct gap: QSGW"], "in_general": "Quasiparticle self-consistent GW iterates the levels and orbitals until they reproduce themselves, so it doesn't depend on the starting functional. Its screening lacks the attraction between electrons and holes and is too weak, so its gaps were 0.55 eV wider than measured ones on average over 154 crystals (Großmann and colleagues, 2025). Spin–orbit coupling and phonons, which both narrow gaps, are left out. Our DFT code calculates the first step and VASP the further cycles. Our own scripts extrapolate the first step in plane waves and k-points, add the cycles' change, corrected for their coarse mesh, and interpolate onto denser bands."}, "notes": ["QSGW, by VASP on top of our DFT code's G₀W₀, on the structure that r²SCAN relaxed in our DFT code, without spin–orbit coupling or phonons. Starting from HSE06, the levels and orbitals are iterated in both G and the screening."], "caution": "Some of these results are doubtful; see the notes after them.", "values": {"band_gap_by_QSGW_in_eV": 6.82, "least_direct_gap_by_QSGW_in_eV": 6.82}, "structure": {"origin_choice": 2, "cell": {"a": 5.226, "c": 11.383}, "sites": [["Ca", "4a", 0, 0.25, 0.125], ["Mo", "4b", 0, 0.25, 0.625], ["O", "16f", 0.1506, 0.0075, 0.7097]], "relaxed_in": "r²SCAN", "starting_structure": "a measured one from the Crystallography Open Database"}, "notes_on_the_results": {"notes": ["Band gap by QSGW: 6.82 eV, direct, at Γ. Other k-points, in another valley or along a flat band, lie so near an edge in energy that whether the gap is direct is too close to tell.", "Between the two edge states HSE06 gives a gap of 4.88 eV, one step of GW from it gives 6.07 and QSGW gives 6.82."], "on_the_method": {"caveats": ["The numerical error is about ±0.20 eV, its largest part from the last cycles' scatter."], "uncertainty_of_the_calculation": {"band gap": "0.2 eV"}}}, "run_times": {"this_calculation": ["Our DFT code, G₀W₀@HSE06 quasiparticle energies with their ground state, 2 runs (12 atoms, 401 bands, 100 eV screening cutoff): 3.7 min (16 k-points) and 7.5 min (32 k-points) on 4 vCPUs (Intel Xeon).", "Our DFT code, G₀W₀@r²SCAN quasiparticle energies with their ground state, 3 runs (12 atoms, 2×2×2 k-mesh): from 36 s (401 bands, 100 eV screening cutoff) to 3.5 min (796 bands, 165 eV screening cutoff) on 4 vCPUs (Intel Xeon), summing to 5.5 min.", "Our DFT code, G₀W₀@r²SCAN quasiparticle energies with their ground state (12 atoms, 2×2×2 k-mesh, 1,528 bands, 260 eV screening cutoff): 4.6 min on 16 vCPUs (Intel Xeon).", "Our DFT code, r²SCAN single point with band energies (12 atoms, 75 k-points, bands at 4 k-points): 4 s on 4 vCPUs (Intel Xeon)."]}}